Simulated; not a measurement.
{"formula": "Ga2TiO5", "space_group": "P2_1", "property": "Seebeck coefficient against doping and temperature", "of": {"carriers": "electrons"}, "method": {"name": "Boltzmann equation at a constant relaxation time, on r²SCAN's bands with spin–orbit coupling", "program": "The DFT code and BoltzTraP2 26.3.1", "known_error": "In our only tests with gaps over 1 eV in r²SCAN, on three oxides and TiCoSb, whose gaps reach 2.2 eV, it fell short of all 14 measured coefficients, typically by a third. Our checks add no k-points between the lines that a note describes, so a value can occasionally be off by several times what they show, above all where many bands cross near an edge, as in a supercell."}, "notes": ["Each mass is that of one parabolic band with as many electrons and the same conductivity or Seebeck coefficient.", "The values without an axis are for grains of all orientations side by side. In so low a symmetry the axes are the conductivity's principal ones, which are found anew at each doping and temperature.", "While one sign of carrier conducts, the coefficient depends on how the relaxation time changes with energy, and not on its length. The second set of values has scattering in proportion to the density of states, which in doped crystals missed measurements by more, nearly always falling short, and sometimes had the wrong sign.", "The highest power factor is sought among the dopings of 10¹⁷ to 10²¹ per cm³ that give the coefficient the carriers' own sign, and leave the Fermi level within 0.5 eV of the gap.", "Doping only moves the Fermi level in the static crystal's bands, which is crude at 10²¹ per cm³. Phonon drag and polarons are left out, and whether the crystal can be so doped or so heated isn't calculated.", "The remaining notes are on the crystal's structure and ground state.", "In a wide-gap oxide of Ti, V, Nb, Ta, Mo or W, the gap in r²SCAN is typically 0 to 15% below the measured edge of absorption, by our tests."], "structure": {"cell": {"a": 5.217, "b": 9.892, "c": 7.319, "beta": 110.52}, "sites": [["Ga", "2a", 0.1212, 0, 0.4047], ["Ga", "2a", 0.223, 0.3113, 0.9298], ["Ga", "2a", 0.223, 0.6852, 0.9313], ["Ga", "2a", 0.2285, 0.6831, 0.4321], ["Ti", "2a", 0.1407, 0.9992, 0.9091], ["Ti", "2a", 0.2408, 0.3109, 0.4349], ["O", "2a", 0.0151, 0.4988, 0.3729], ["O", "2a", 0.0124, 0.5014, 0.8841], ["O", "2a", 0.1115, 0.683, 0.1555], ["O", "2a", 0.1316, 0.3336, 0.6558], ["O", "2a", 0.1237, 0.3224, 0.1577], ["O", "2a", 0.1131, 0.6744, 0.6511], ["O", "2a", 0.3988, 0.1346, 0.4788], ["O", "2a", 0.4067, 0.1308, 0.9737], ["O", "2a", 0.4027, 0.8662, 0.972], ["O", "2a", 0.4024, 0.865, 0.4802]], "relaxed_in": "r²SCAN", "starting_structure": "a calculated one from the Materials Project"}, "values": {"net_doping_per_cm3": [1e+18, 1e+19, 1e+20, 1e+21], "seebeck_coefficient_microvolt_per_K": {"300 K": [-615, -417, -226, -76], "600 K": [-708, -509, -313, -131], "900 K": [-759, -561, -363, -172]}, "seebeck_coefficient_with_scattering_by_density_of_states_microvolt_per_K": {"300 K": [-558, -361, -170, -10], "600 K": [-644, -446, -249, -64], "900 K": [-699, -501, -303, -110]}, "seebeck_coefficient_by_axis_microvolt_per_K": {"best conducting": {"300 K": [-622, -424, -234, -98], "600 K": [-723, -525, -329, -146], "900 K": [-767, -569, -371, -176]}, "second": {"300 K": [-606, -408, -216, -56], "600 K": [-690, -492, -295, -110], "900 K": [-748, -550, -352, -165]}, "third": {"300 K": [-612, -414, -220, -48], "600 K": [-693, -495, -298, -116], "900 K": [-753, -555, -358, -169]}}, "conductivity_over_relaxation_time_1e18_per_ohm_m_s": {"300 K": [0.0099, 0.099, 0.96, 7.0], "600 K": [0.0066, 0.066, 0.64, 4.9], "900 K": [0.0043, 0.043, 0.42, 3.5]}, "conductivity_over_relaxation_time_by_axis_1e18_per_ohm_m_s": {"best conducting": {"300 K": [0.013, 0.13, 1.3, 11], "600 K": [0.01, 0.1, 0.98, 8.2], "900 K": [0.0069, 0.068, 0.67, 5.8]}, "second": {"300 K": [0.0094, 0.094, 0.9, 5.9], "600 K": [0.0056, 0.056, 0.54, 3.8], "900 K": [0.0034, 0.034, 0.33, 2.6]}, "third": {"300 K": [0.0069, 0.068, 0.66, 4.2], "600 K": [0.0042, 0.042, 0.4, 2.8], "900 K": [0.0026, 0.026, 0.25, 2.0]}}, "fermi_level_above_the_conduction_band_bottom_eV": {"300 K": [-0.12, -0.06, 0.0, 0.11], "600 K": [-0.31, -0.19, -0.07, 0.07], "900 K": [-0.54, -0.36, -0.18, 0.02]}, "conductivity_mass_in_electron_masses": {"300 K": [2.8, 2.8, 2.9, 4.0], "600 K": [4.3, 4.3, 4.4, 5.7], "900 K": [6.6, 6.6, 6.8, 8.1]}, "seebeck_mass_in_electron_masses": {"300 K": [2.6, 2.6, 2.6, 2.6], "600 K": [2.6, 2.6, 2.6, 2.5], "900 K": [2.6, 2.6, 2.6, 2.5]}, "highest_power_factor_over_relaxation_time_1e10_W_per_m_K2_s": {"300 K": 5.6, "600 K": 9.4, "900 K": 10}, "doping_at_that_power_factor_per_cm3": {"300 K": 3e+20, "600 K": 5e+20, "900 K": 8e+20}, "seebeck_coefficient_at_that_power_factor_microvolt_per_K": {"300 K": -149, "600 K": -180, "900 K": -190}, "gap_of_these_bands_eV": 3.59}, "ground_state": {"method": "r²SCAN", "program": "dft", "energy_above_hull_meV_per_atom": 40, "magnetic_order": "none"}, "notes_on_the_results": {"notes": ["The bands have a gap of 3.59 eV, against a gap of 3.59 eV without spin–orbit coupling.", "Within 0.3 eV of their bottom, the conduction bands have minima at Γ (one valley), at the zone-boundary point k = (0, 0.5, 0) (one valley, in one spin–orbit branch, 0.19 eV higher), at a point near k = (0.12, 0, 0.35) (2 valleys, in one spin–orbit branch, 0.24 eV higher) and at the zone-boundary point k = (0, 0, 0.5) (one valley, 0.28 eV higher). Here k is in the reciprocal axes of the conventional cell. Valleys with a barrier of under 15 meV between them count as one. Where the coupling parts the spins, a valley that is named for a point may lie beside it. Where two bands cross, the interpolation can make the crossing look like a valley.", "The sums count the calculated bands' states within 1.2 eV of the band edges, with BoltzTraP2's limit on the Fermi function's argument (fd._FD_XMAX) set to 60. For the second set, our script finds the mean squared velocity at each energy in bins of 0.005 meV, on up to eight randomly shifted k-meshes.", "BoltzTraP2 interpolated the bands from 252 k-points that symmetry leaves distinct, and misses further points near the edges by about 1 meV. The crystal's lattice planes lie up to 9.9 Å apart, so each k-point near a band edge was put on a line of 12 across the zone, at right angles to those planes. As a check, the sums were repeated with lines of half as many, and with a Fourier series that is smoother from one line to the next, each time with other random shifts. That changes the given tables of Seebeck coefficients and conductivities by 4% or less, with a coefficient's size taken as at least 86 μV/K and at most 500."]}, "run_times": {"this_property": ["r²SCAN+SOC single point with band energies, 2 runs (32 atoms, 36 k-points): 2.3 min (bands at 63 k-points) and 2.5 min (bands at 42 k-points) on 16 vCPUs (Intel Xeon).", "r²SCAN+SOC single point with band energies, 2 runs (32 atoms, 36 k-points): 3.4 min (bands at 88 k-points) and 5.3 min (bands at 89 k-points) on 16 vCPUs (Intel Xeon).", "BoltzTraP2, band interpolation and Boltzmann transport, 3 runs (32 atoms, 60 bands): from 30 s (134 irreducible k-points) to 61 s (252 irreducible k-points) on 4 vCPUs (AMD EPYC), summing to 2.2 min.", "BoltzTraP2, band interpolation and search for valleys (32 atoms, 60 bands, 81 irreducible k-points): 3 s on 4 vCPUs (AMD EPYC).", "Together these used 3.8 vCPU-hours."]}}